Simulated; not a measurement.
{"formula": "BaGaAlO4", "space_group": "C2", "property": "band gap", "method": {"name": "HSE06, without phonons or spin–orbit coupling, but for the values that name the coupling", "program": "dft"}, "values": {"band_gap_eV": 5.36, "gap_type": "direct", "valence_top_at": "Γ", "conduction_bottom_at": "Γ", "least_direct_gap_eV": 5.36, "band_gap_with_spin_orbit_eV": 5.36}, "structure": {"cell": {"a": 9.173, "b": 5.259, "c": 8.917, "beta": 91.87}, "sites": [["Ba", "4c", 0.008, 0, 0.24], ["Ga", "4c", 0.1656, 0.47, 0.5551], ["Al", "4c", 0.1669, 0.522, 0.9451], ["O", "2a", 0, 0.6476, 0], ["O", "2b", 0, 0.2884, 0.5], ["O", "4c", 0.1657, 0.5815, 0.7507], ["O", "4c", 0.1797, 0.7475, 0.435], ["O", "4c", 0.1829, 0.194, 0.9803]], "relaxed_in": "r²SCAN", "starting_structure": "a calculated one from the Alexandria database"}, "ground_state": {"method": "r²SCAN", "program": "dft", "energy_above_hull_meV_per_atom": 14, "band_gap_eV": 4.3, "magnetic_order": "none"}, "notes_on_the_results": {"notes": ["Spin–orbit coupling doesn't change the gap in r²SCAN on this structure, and so is taken not to change HSE06's."], "on_the_method": {"known_error": "In our tests on crystals other than halides to which it gave 4 to 6 eV, HSE06 missed 14 measured band gaps by 0.4 eV on average, nearly always too narrow, and 28 edges of absorption by as much, either way."}}, "run_times": {"this_property": ["HSE06 single point with band energies (14 atoms, 30 k-points, bands at 4 k-points): 23 s on 16 vCPUs (AMD EPYC).", "r²SCAN+SOC single point with band energies (14 atoms, 50 k-points, with a search for the band edges over many further k-points): 35 s on 16 vCPUs (AMD EPYC).", "Together these used 15 vCPU-minutes.", "Of these, the runs added for a study of the band edges with spin–orbit coupling (methods run: r²SCAN+SOC) used 9.3 vCPU-minutes.", "A calculation may also rest on runs that weren't added for it."]}}